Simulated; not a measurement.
{"property": "adsorption energy beyond DFT", "adsorbate": "HCl", "adsorbate_name": "hydrogen chloride", "adsorbate_formula": "HCl", "surface": "graphite(0001)", "series": ["Adsorption of the hydrides of Si, P, S and Cl on graphite(0001), changing the element", "Adsorption of the hydrogen halides on graphite(0001), changing the halogen", "Adsorption of HCl on layered materials, changing the material"], "definition": "The energy of the slab with one adsorbate, less those of the relaxed clean slab and the free adsorbate, so that a negative one means binding. It has no zero-point, thermal or spin–orbit term.", "slab": "The slab was cut from the bulk crystal, with 3 sheets. The lowest 2 are held. Its cell has 150 C, and one adsorbate on one side, which is 0.77 per nm².", "structures": "A value beyond DFT is from single points on r²SCAN+rVV10's lattice and structures, and not at its own minimum. The structure with the adsorbate is the lowest found in which it stays whole, from poses that learned potentials proposed. No atom of it is within bonding distance of the surface, and it has no ordinary hydrogen bond.", "methods": {"RPA": "Exact exchange and the RPA's correlation on PBEsol's orbitals, with PAW, cutoffs of 570 eV for the orbitals and 200 eV for the response, and the DFT code's own corrections for that cutoff and for the mesh. It takes the whole slab, without spin, in a cell 24 Å high, with a shifted 2×2 mesh, and the free adsorbate in a box. The slab has Fermi–Dirac smearing of 0.1 eV.", "the functionals": "Plane-wave PAW DFT, with a dipole correction and Gaussian smearing of 0.2 eV, extrapolated to none. r²SCAN+rVV10 relaxed the slabs at a cutoff of 570 eV with a shifted 3×3 mesh. rev-vdW-DF2 and RPBE-D3 are self-consistent single points on those structures, at 510 eV. D3 is the dftd3 library's, with zero damping for RPBE. The free adsorbate is in a box, at Γ with 0.01 eV of smearing. The DFT code's cutoffs are the middle of a smooth edge, and its single points have its search for lower electronic states. The slab's runs have no spin."}, "known_errors": {"beyond DFT": "This sort of face and adsorbate is unchecked against measurements. Against 7 measured energies of small molecules on graphite, RPA erred by 0.07 eV (24%) on average, nearly all by binding too weakly, which met our marks; r²SCAN+rVV10 erred by 0.01 eV (4%) in the same cases. In tests of convergence alone, a finer mesh or a higher response cutoff moved the RPA by 0.01 eV (1%) on average.", "the functionals": "Against 9 measured energies of hydrocarbons, N₂ and CO on graphite or graphene, r²SCAN+rVV10 passed our check. It missed them by 0.01 eV on average (3% of their mean), and changes between like cases by 0.02 eV (7%). The other methods' errors in the energies were 6% in rev-vdW-DF2 and 6% in RPBE-D3. None of those adsorbates had Cl, so this case counts as unchecked. In 76 adsorptions of molecules on silicon and, less often, its oxide and nitride, mostly weak ones, the mean differences from our values corrected to CCSD(T) were 8% (0.05 eV) for r²SCAN+rVV10, 10% for rev-vdW-DF2, 12% for ωB97M-V, 15% for RPBE-D3 and 17% for HSE06-D3. In 70 random cases, two searches that were at least as thorough as this one differed by over 0.05 eV in five (by up to 1.2 eV, or about 50%), and in a sixth only one of them found a minimum with the molecule whole. So a lower structure is missed in a few per cent or more. In 25 cases, 1.3 to 2 times the area moved the energy by 0.02 eV on average (1%), and 0.19 at most. In 27 cases on nine crystalline faces, a slab half as thick again moved it by 0.01 eV on average (1%) and 0.08 at most, but on rutile TiO₂(110) the thickness moved it by up to 0.3 eV (12%)."}, "adsorption_energy_eV": {"RPA": -0.13, "r²SCAN+rVV10": -0.18, "rev-vdW-DF2": -0.16, "RPBE-D3": -0.19}, "agreement": "All the methods agree on the sign.", "structure": {"about": "In Å, from the slab's nearest atom, with z along the outward normal.", "cell_ang": [[12.274, 0.0, 0.0], [-6.137, 10.629, 0.0], [0.0, 0.0, 24.0]], "adsorbate": ["Cl 0.03 1.22 3.46", "H 0.08 0.62 2.33"], "nearest_atoms_of_the_slab": ["C 0.00 0.00 0.00", "C 1.23 0.71 0.00", "C -1.23 0.71 0.00", "C 1.23 2.13 0.00", "C -1.23 2.13 0.00", "C 0.00 -1.42 0.01", "C 0.00 2.83 0.00", "C 2.46 0.00 0.01", "C -2.46 0.00 0.01", "C 1.23 -2.13 0.01", "C -1.23 -2.13 0.01", "C 2.46 -1.42 0.01"]}, "run_times": ["the RPA on PBEsol's orbitals, in the DFT code, 3 runs (2 to 152 atoms): 21 to 293 s each on one H200."]}